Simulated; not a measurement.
{"formula": "RbTlHg2Br8", "space_group": "P-1", "property": "electric field gradients and quadrupole couplings", "method": {"name": "r²SCAN+rVV10", "program": "dft", "known_error": "These runs use's own PAW data, which differ from the ground state's."}, "notes": ["The gradients are for atoms at rest. Vzz is the tensor's principal value of largest size. A coupling is the size of eQVzz/h, for the isotope's tabulated quadrupole moment Q (Stone, IAEA, INDC(NDS)-0833, 2021). A site's number counts its element's sites in the structure's order.", "Spin–orbit coupling is left out, which can move the gradients at and beside Tl and Hg. In our tests it moved some heavy elements' by next to nothing, and Bi's in Bi₂Se₃ by over half.", "We haven't compared a gradient at Tl and Hg with measurement, so the known error doesn't cover it.", "The remaining notes are on the crystal's structure and ground state.", "The gap of a halide in r²SCAN+rVV10 is typically 25 to 35% too narrow, by our tests."], "caution": "Some of these results are doubtful; see the notes after them.", "structure": {"cell": {"a": 6.782, "b": 7.044, "c": 9.474, "alpha": 113.39, "beta": 94.69, "gamma": 97.26}, "sites": [["Rb", "1a", 0, 0, 0], ["Tl", "1b", 0, 0, 0.5], ["Hg", "2i", 0.4891, 0.7331, 0.2101], ["Br", "2i", 0.076, 0.6929, 0.2111], ["Br", "2i", 0.1732, 0.8142, 0.6539], ["Br", "2i", 0.3729, 0.2594, 0.5299], ["Br", "2i", 0.496, 0.2708, 0.0585]], "relaxed_in": "r²SCAN+rVV10", "starting_structure": "a calculated one from the Alexandria database"}, "values": {"sites": {"Rb": {"Vzz_1e21_V_per_m2": -3.77, "asymmetry": 0.17, "isotope": "87Rb", "quadrupole_coupling_size_MHz": 12.2, "highest_NQR_line_MHz": 6.11}, "Tl": {"Vzz_1e21_V_per_m2": -29.6, "asymmetry": 0.02}, "Hg": {"Vzz_1e21_V_per_m2": -33.7, "asymmetry": 0.66, "Vzz_axis": "towards a neighbouring Br", "isotope": "201Hg", "quadrupole_coupling_size_MHz": 316, "highest_NQR_line_MHz": 169}, "Br1": {"Vzz_1e21_V_per_m2": -21.0, "asymmetry": 0.73, "isotope": "79Br", "quadrupole_coupling_size_MHz": 157, "highest_NQR_line_MHz": 85.1}, "Br2": {"Vzz_1e21_V_per_m2": 44.0, "asymmetry": 0.15, "isotope": "79Br", "quadrupole_coupling_size_MHz": 328, "highest_NQR_line_MHz": 165}, "Br3": {"Vzz_1e21_V_per_m2": 33.8, "asymmetry": 0.93, "isotope": "79Br", "quadrupole_coupling_size_MHz": 252, "highest_NQR_line_MHz": 143}, "Br4": {"Vzz_1e21_V_per_m2": 37.8, "asymmetry": 0.24, "isotope": "79Br", "quadrupole_coupling_size_MHz": 282, "highest_NQR_line_MHz": 142}}}, "ground_state": {"method": "r²SCAN+rVV10", "program": "dft", "energy_above_hull_meV_per_atom": 36, "magnetic_order": "none"}, "notes_on_the_results": {"notes": ["Where the asymmetry is near 1, Vzz's sign and axis say little."]}, "run_times": {"this_property": ["r²SCAN+rVV10 single point with electric field gradients (12 atoms, 112 k-points): 70 s on 4 vCPUs (Intel Xeon)."]}}